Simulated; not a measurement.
{"formula": "Hf9W4Se", "space_group": "P6_3/mmc", "property": "barrier to an atom's migration", "of": {"atom": "Se", "mechanism": "interstitial", "path": "the easiest"}, "method": {"name": "r²SCAN in a supercell, on paths from nudged elastic bands in the learned potential PET-MAD", "program": "The DFT code, with UPET 0.3.1 and ASE 3.30 for the paths", "known_error": ""}, "notes": ["The barrier is the least energy, above the lowest form of one isolated interstitial, at which the hops that were found join into an endless path. The energy to make the interstitial, its binding to other defects, and zero-point motion are left out.", "The supercell has 84 atoms and repeats every 12.3 Å, with the crystal's lattice held. The interstitial is neutral, since the crystal is a metal.", "The potential's own figures, the hops' lengths and the size corrections come from structures that the learned potential PET-MAD relaxed and DFT didn't. The potential was trained on r²SCAN.", "Each energy has its own size correction, for the strain between the defect and its periodic copies, which the potential finds in a cell of 168 atoms.", "The search follows a limited number of forms and hops, and can miss a lower path.", "Fixed settings of the search for hops, unless a run says otherwise: BFGS relaxes the defect's forms to 0.015 eV/Å or for 150 steps, whichever comes first. Each hop is first relaxed halfway along, in up to 5 of the roomiest ways past the atoms in between. Only hops that may bear on a barrier, and a few more, get a band, by one of those ways. Another way gets one only if its middle lies below that band's top, so a lower way can be missed. A band starts with 5 to 9 images between its ends, and has springs of 1 eV/Å² and the improved tangent. FIRE moves it to 0.3 eV/Å or for 25 steps, and then, with its top image climbing and looser limits for the others, to 0.04 eV/Å or for 80 steps. A band that passes a resting place is split there. A top image that hasn't settled is then moved on its own, by BFGS. A hop is given up if its ends relax to other places, if over 0.12 eV/Å is left on its top image, or if an atom jumps over 2.2 Å between images. In a larger cell BFGS relaxes each form and saddle to 0.01 eV/Å or for 110 steps, with a saddle kept from moving along its unstable mode, or along its band if none is found. It counts as lost there if its fastest atom's distance to one of its 4 nearest neighbours changes by over 0.3 Å. Any band still running 120 minutes into the search is stopped, and so is any relaxation at 180 minutes.", "Fixed settings of the denser bands in PET-MAD: up to 12 hops that still have no saddle, and may decide the easiest path or the barrier that was asked for, get such bands from two starts, and keep the lower. Those have 7 to 35 images between their ends, whatever number the run has set, and springs of 5 eV/Å². FIRE moves them whole for up to 250 steps, and only then do their top images climb, by BFGS. They are given up 220 minutes into the search, and in this potential the search's other two limits on time are 180 minutes longer than usual.", "Fixed settings of DFT's correction of a hop: it takes up to 10 quasi-Newton steps, which start from the potential's force constants and move no atom over 0.2 Å. They end once the next is predicted to change the energy by under 0.02 eV, or 0.06 after the last that is allowed, and that change is added. A saddle whose first forces reach 0.15 eV/Å (rms) is also tested by a step off it, if any step is left.", "The values leave out spin–orbit coupling."], "structure": {"cell": {"a": 8.726, "c": 8.628}, "sites": [["Hf", "6h", 0.5441, 0.0882, 0.25], ["Hf", "12k", 0.1932, 0.3864, 0.0481], ["W", "2a", 0, 0, 0], ["W", "6h", 0.8901, 0.7802, 0.25], ["Se", "2c", "1/3", "2/3", 0.25]], "relaxed_in": "r²SCAN", "starting_structure": "a calculated one from the Materials Project"}, "values": {"barrier_eV": 2.53, "path_crosses_the_crystal": "in the ab plane", "hops_calculated_in_DFT": [{"between": "form A and form B", "length_Å": 2.65, "direction": "along ⟨2 −2 1⟩", "saddle_above_the_lowest_form_eV": 2.53}], "neighbours_of_the_moving_atom": {"at_the_limiting_saddle": "3 Hf at 2.41 to 2.70 Å and 1 W at 2.82 Å", "nearest_other_atom_there": "Hf at 2.90 Å", "nearest_Hf_there_had_they_not_moved": "1.54 to 2.59 Å"}, "size_correction_in_the_barrier_eV": -0.04, "by_the_learned_potential_alone": {"barrier_eV": 2.43, "energies_along_the_limiting_hop_without_size_correction_eV": [0.01, 0.46, 1.69, 2.47, 1.82, 0.77, 0.35], "limiting_hop_bows_by_Å": 0.7}}, "ground_state": {"method": "r²SCAN", "program": "dft", "energy_above_hull_meV_per_atom": 6, "magnetic_order": "none"}, "notes_on_the_results": {"notes": ["As the potential relaxes it, without DFT, the interstitial can rest in several forms. Form A is at (0.67, 0.33, 0.10), with 6 Hf at 2.53 to 2.58 Å, 3 W at 3.69 Å and 1 Se at 3.09 Å. Form B, which is 0.35 eV higher, is at (0.00, 0.50, 0.00), with 6 Hf at 2.55 Å, 6 W at 3.79 to 4.38 Å and 2 Se at 3.42 Å.", "On the potential's interstitial and saddle, r²SCAN found forces of 0.11 eV/Å (rms). Relaxing them in r²SCAN moved atoms by up to 0.13 Å. That took 1 step for the interstitial and 1 step for the saddle.", "Of 2 candidate hops, the potential has a finished band for each. With no correction for the cell's size, it has the limiting hop's top at 2.47 eV. The lowest hop that this calculation left to the potential is one from form A to form A, of 2.66 Å along c, with its top at 2.49 eV.", "Joining hops into one network in all three directions takes 2.73 eV, by a calculation that rests partly on structures which only the potential relaxed.", "In the supercell the potential has 2.47 eV for the saddle that limits its own easiest path, and on the same structures, with no atom moved, a second potential, PET-OMat, has 2.20 eV."]}, "run_times": {"this_property": ["The learned potential PET-MAD, relaxations and nudged elastic bands for an interstitial's hops, then single points of the smaller cell in PET-OMat (85 atoms, at least 2 paths, minima and saddles relaxed again with 169 atoms): 3.5 min on 16 vCPUs (AMD EPYC).", "The learned potential PET-MAD, finite-difference Hessian to precondition DFT's steps, 2 runs (85 atoms): 91 to 93 s each on 4 vCPUs (AMD EPYC).", "r²SCAN single point, 4 runs (85 atoms, 50 k-points): 4.6 to 12 min each on 16 vCPUs, summing to 26 min.", "Together these used 8.1 vCPU-hours."]}}